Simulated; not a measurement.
{"formula": "RhBiSb", "space_group": "P2_1/c", "property": "Mössbauer parameters", "of": {"nucleus": "121Sb"}, "method": {"name": "r²SCAN", "program": "dft", "known_error": "In our tests its isomer shifts missed 16 measured ones by 0.5 mm/s on average, and its quadrupole couplings missed 83 measured ones of various elements, three of them Sb's, by 10% in the median."}, "notes": ["The parameters are for atoms at rest. Velocities are for the γ ray of 37.13 keV. The coupling is eQVzz, for the ground level's tabulated quadrupole moment Q of −543 mb (Stone, IAEA, INDC(NDS)-0833, 2021).", "The isomer shift is against InSb, from the density at the nucleus by a straight line that is fitted to the measured shifts of 16 sites. In our tests that line put InSb itself at +0.47 mm/s, and not at zero. How well it ranks similar crystals hasn't been tested.", "Spin–orbit coupling is left out, which can move the gradients at and beside Bi and Sb. In our tests it moved some heavy elements' by next to nothing, and Bi's in Bi₂Se₃ by over half."], "structure": {"cell": {"a": 6.809, "b": 6.727, "c": 6.867, "beta": 116.28}, "sites": [["Rh", "4e", 0.2188, 0.0071, 0.2106], ["Bi", "4e", 0.3497, 0.6383, 0.1307], ["Sb", "4e", 0.1527, 0.1404, 0.831]], "relaxed_in": "r²SCAN", "starting_structure": "a calculated one, made by putting other elements into a structure from the Materials Project or the Crystallography Open Database and relaxing it with the learned potential PET-OMat"}, "values": {"sites": {"Sb": {"isomer_shift_mm_per_s": -0.35, "quadrupole_coupling_mm_per_s": 8.44, "Vzz_1e21_V_per_m2": -19.3, "asymmetry": 0.58, "Vzz_axis": "at 36° to its shortest bond (to Rh)"}}}, "ground_state": {"method": "r²SCAN", "program": "dft", "energy_above_hull_meV_per_atom": 0, "magnetic_order": "none"}, "notes_on_the_results": {"notes": ["By Löwdin's projections, Sb's valence shell holds 1.67 s and 3.23 p electrons, of which the p orbital along the axis of Vzz holds 1.17 electrons, and the two across it 1.03 each on average. These counts move charge from anions to cations, so they compare only between sites with like neighbours, and to about 0.03 electron. In our tests an imbalance of under 0.2 electron followed the gradient poorly. In a few test crystals an s electron was worth about −19 mm/s of shift, and a p electron +1.", "The remaining notes are on the crystal's structure and ground state.", "Spin–orbit coupling takes the ground state's density of states at the Fermi level from 0.09 to 0.07 per eV per atom."]}, "run_times": {"this_property": ["r²SCAN single point with electric field gradients, 2 runs (12 atoms): 14 s (672 k-points) and 15 s (300 k-points) on 16 vCPUs (AMD EPYC).", "r²SCAN single point (12 atoms, 300 k-points): 20 s on 16 vCPUs (AMD EPYC).", "Together these used 13 vCPU-minutes."]}}